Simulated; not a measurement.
{"formula": "Ta2Al", "space_group": "P4_2/mnm", "property": "surface energy and work function", "of": {"face": "(0 0 1)", "termination": "half a plane of Ta, with Ta6Al5 at 1.29 Å beneath it as cut"}, "method": {"name": "r²SCAN on a slab", "program": "dft", "known_error": "In our r²SCAN tests, work functions were 0.2 eV too low on average and up to 0.7 (37 faces of 16 crystals), and five elements' mean surface energies within 21% of measurement; compounds' are untested."}, "notes": ["The surface stress is rough: in our test on one face of a metal, it went from 0.8 to 1.9 N/m with the mesh and the thickness.", "The cut leaves half of one plane on each side, and a face that ends in a whole plane can have very different values.", "The cut breaks 32.6 Ta–Al (2.82 to 3.06 Å) and 24.5 Ta–Ta (2.61 to 3.30 Å) bonds per nm², for the two new faces together.", "The slab is bare and stoichiometric. A learned potential (PET-OMat) chose its cut and starting positions, from which r²SCAN relaxed it. A reconstruction may have been missed, and no other thickness was tried.", "The values leave out spin–orbit coupling."], "caution": "The crystal's structure or ground state is in some doubt; see the notes after the results.", "values": {"surface_energy_J_per_m2": 2.48, "work_function_eV": 4.06, "tensile_surface_stress_averaged_over_directions_N_per_m": 1.8, "outer_atoms_move_out_from_slab_middle_A": {"Ta": -0.17}}, "structure": {"cell": {"a": 9.904, "c": 5.188}, "sites": [["Ta", "4f", 0.3979, 0.3979, 0], ["Ta", "8i", 0.1291, 0.4644, 0], ["Ta", "8j", 0.1814, 0.1814, 0.2518], ["Al", "2a", 0, 0, 0], ["Al", "8i", 0.0664, 0.7377, 0]], "relaxed_in": "r²SCAN", "starting_structure": "a calculated one from the Materials Project", "slab": {"atoms": 60, "thickness_A": 10.4, "surface_cell": {"a": 9.9, "b": 9.9, "gamma": 90.0}}}, "ground_state": {"method": "r²SCAN", "program": "dft", "energy_above_hull_meV_per_atom": 0, "magnetic_order": "none"}, "notes_on_the_results": {"notes": ["Another cut of this face gives 2.55 J/m², as the mean of its two sides.", "The remaining notes are on the crystal's structure and ground state.", "Learned potentials relaxed some other structures of this formula and put them higher, and DFT didn't calculate them, so one may still be lower."]}, "run_times": {"this_property": ["The learned potential PET-OMat, first guess at the structure, which DFT may not use (30 atoms): 10 s on 4 vCPUs (AMD EPYC).", "The learned potential PET-OMat, screening and relaxations of candidate slabs, 4 runs: from 37 s (at most 112 atoms, 1 face) to 1.8 min (at most 200 atoms, 4 faces) on 16 vCPUs (AMD EPYC), summing to 4.9 min.", "r²SCAN relaxation in a fixed cell, 5 runs (60 atoms, cell with vacuum): from 56 s (16 k-points, 6 steps) to 2.2 min (21 k-points, 7 steps) on 16 vCPUs (AMD EPYC), summing to 7.2 min.", "r²SCAN single point, 8 runs: from 29 s (30 atoms, 468 k-points) to 2.0 min (60 atoms, 44 k-points, cell with vacuum) on 16 vCPUs (AMD EPYC), summing to 8.9 min.", "Together these used 5.6 vCPU-hours.", "These runs were for 5 cuts of its faces together."]}}